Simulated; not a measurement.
{"formula": "Mg3Bi2", "space_group": "P-3m1", "property": "self-trapping of a carrier as a small polaron", "of": {"carrier": "hole"}, "method": {"name": "r²SCAN+rVV10 supercell at one k-point, searched from several distortions in PBEsol, with the carrier's self-interaction avoided by taking its energy from an orbital of the distorted, neutral cell and its forces from a run with a twentieth of it", "program": "VASP 6.6.1, with our DFT code for the permittivities", "known_error": "In 34 cases in oxides and halides, of which only three were free holes, it agreed with measurement on whether a carrier traps itself."}, "notes": ["A starting distortion around a single atom was calculated for Bi, and for no other element.", "The values leave out spin–orbit coupling.", "The remaining notes are on the crystal's structure and ground state.", "Without spin–orbit coupling, the gap in r²SCAN+rVV10 of a compound of Pb, Bi or Po can be far wider than the real one, as it is in PbTe and Bi₂Te₃.", "With spin–orbit coupling a gap in r²SCAN+rVV10 is usually too narrow, so it needn't be nearer the real one than the gap without."], "structure": {"cell": {"a": 4.647, "c": 7.373}, "sites": [["Mg", "1a", 0, 0, 0], ["Mg", "2d", "1/3", "2/3", 0.3711], ["Bi", "2d", "1/3", "2/3", 0.7773]], "relaxed_in": "r²SCAN+rVV10", "starting_structure": "a calculated one from the Materials Project"}, "values": {"trapping_energy_eV": 0.0}, "ground_state": {"method": "r²SCAN+rVV10", "program": "our DFT code", "energy_above_hull_meV_per_atom": 0, "magnetic_order": "none"}, "notes_on_the_results": {"notes": ["The supercell has 50 atoms, and its images lie 10.9 Å apart. In that cell, at one mean-value k-point, away from Γ, VASP relaxed one starting distortion with PBEsol, in which it never bound the hole, and then that one with r²SCAN+rVV10. In r²SCAN+rVV10, at that k-point, the undistorted cell's highest filled orbital is 94% on Bi and 6% on Mg, counting only what lies within spheres about the atoms.", "No self-trapped hole was found. From the likeliest starting structure it spread too far to count as localised in both functionals, even when the forces that it exerts on the atoms were artificially increased. So the trapping energy is given as 0. A large polaron, wider than the cell, isn't ruled out.", "The remaining notes are on the crystal's structure and ground state.", "Spin–orbit coupling takes the ground state's density of states at the Fermi level from 0.00 to 0.03 per eV per atom."]}, "run_times": {"this_property": ["Our DFT code, r²SCAN single point, 2 runs (5 atoms): 4 s (75 k-points) and 11 s (320 k-points) on 4 vCPUs (Intel Xeon).", "Our DFT code, r²SCAN single point with band energies, 4 runs (5 atoms, 240 k-points): from 4 s (bands at 4 k-points) to 10 s (bands at 118 k-points) on 4 vCPUs, summing to 24 s.", "Our DFT code, r²SCAN DFPT permittivity and Born charges with their ground state (5 atoms, 75 k-points): 2.3 min on 4 vCPUs (Intel Xeon).", "Our DFT code, r²SCAN DFPT Γ-point phonons with their ground state (5 atoms, 75 k-points): 4.1 min on 4 vCPUs (Intel Xeon)."]}}